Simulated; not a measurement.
{"formula": "PbCoBr4", "space_group": "Cmcm", "property": "orbital make-up of the electronic states", "method": {"name": "r²SCAN+U+rVV10 (U = 2.3 eV on Co), with Löwdin's projections of the states", "program": "our DFT code", "known_error": "In our tests on eleven compounds of Cr to Ni, VASP's U, which acts on other orbitals than our DFT code's, gave the d states 1 to 9 points more of the valence edge, in one made the lowest empty state another band's, and moved the d states' centre up by up to 0.4 eV and the anion's p down by up to 0.6 in the five where those were compared, while another choice of orbitals often changes a share by 10 to 60% of itself."}, "notes": ["Our DFT code projects the states on free atoms' orbitals, made orthogonal by Löwdin's method, and our own script averages over energy, so counts and shares are approximate.", "A shell's centre is the mean energy of the middle 80% of its filled states, over all its element's atoms, and its marks are the means around their 10% and 90% points. Its count includes its share of the bonds, so a formally empty shell has one too.", "Energies are from the valence-band top, and states are counted down to −12 eV, or −17 for Pb 6s, Pb 6p and Br 4p. A shell may have gaps between its marks, so its centre is a mean and needn't be a level. Weight in a distant band can pull a mark far out, and the centre too.", "The U lowers the filled states of the shell that it acts on and raises the empty ones, so these figures depend on its size.", "The shares of the highest filled and the lowest empty state are means over any states that are degenerate with them. Those within 0.3 eV can differ, since a flatter band nearby can outweigh that state.", "The rest of the states lies in shells that aren't named, such as most elements' outer s, or in no orbital, as between the atoms. Most metals' empty p shells aren't projected on, so their neighbours' counts and shares take in part of that weight.", "These states are calculated without spin–orbit coupling, which would split Br 4p and Pb 6p.", "The remaining notes are on the crystal's structure and ground state.", "In our tests on five chlorides and bromides, the gap in r²SCAN with a U was up to 1.5 eV too narrow.", "With spin–orbit coupling a gap in r²SCAN+U+rVV10 is usually too narrow, so it needn't be nearer the real one than the gap without.", "r²SCAN+U+rVV10 can choose the wrong magnetic order, or give one to a crystal that really has none."], "caution": "The crystal's structure or ground state is in some doubt; see the notes after the results.", "structure": {"cell": {"a": 7.91, "b": 10.467, "c": 9.4}, "sites": [["Pb", "4a", 0, 0, 0], ["Co", "4c", 0, 0.3811, 0.25], ["Br", "8f", 0, 0.2849, 0.0189], ["Br", "8g", 0.2531, 0.5167, 0.25]], "relaxed_in": "r²SCAN+U+rVV10 (U = 2.3 eV on Co)", "starting_structure": "a calculated one from the Alexandria database"}, "values": {"filled_shells": {"Pb 6s": {"electrons_per_atom": 2.0, "centre_eV": -6.73, "lower_mark_eV": -7.8, "upper_mark_eV": -1.0}, "Pb 6p": {"electrons_per_atom": 1.3, "centre_eV": null, "lower_mark_eV": null, "upper_mark_eV": -1.6}, "Co 3d": {"electrons_per_atom": 7.3, "centre_eV": -3.64, "lower_mark_eV": -5.1, "upper_mark_eV": -1.2}, "Br 4p": {"electrons_per_atom": 5.5, "centre_eV": -1.92, "lower_mark_eV": -3.8, "upper_mark_eV": -0.6}}, "shares_within_0.3_eV_of_the_valence_band_top_percent": {"Br 4p": 82, "Pb 6s": 10, "Co 3d": 7, "the rest": 1}, "shares_within_0.3_eV_of_the_conduction_band_bottom_percent": {"Co 3d": 81, "Br 4p": 9, "Pb 6p": 5, "the rest": 5}, "shares_of_the_highest_filled_state_percent": {"Br 4p": 85, "Pb 6s": 14}, "shares_of_the_lowest_empty_state_percent": {"Co 3d": 81, "Pb 6p": 8, "Br 4p": 8, "the rest": 4}}, "ground_state": {"method": "r²SCAN+U+rVV10", "program": "our DFT code", "energy_above_hull_meV_per_atom": 80, "magnetic_order": "antiferromagnetic"}, "notes_on_the_results": {"notes": ["Part of Pb 6p lies far down, among the s bands, which pull its lower mark down to −14.3 eV, and can pull its centre too, which comes out at −4.05 eV, so neither is given as a value.", "The remaining notes are on the crystal's structure and ground state.", "The electrons with a U may settle in several states, and this is the lowest that a search found in this cell."]}, "run_times": {"this_property": ["Our DFT code, r²SCAN+U+rVV10 single point with density of states (24 atoms, 36 k-points, 270-point k-mesh for the density of states, spin-polarised): 2.7 min on 16 vCPUs (Intel Xeon)."]}}